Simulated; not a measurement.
{"formula": "Co2Ni5Rh5", "space_group": "C2/m", "property": "electric field gradients and quadrupole couplings", "method": {"name": "r²SCAN", "program": "our DFT code", "known_error": "In our tests on 74 crystals, none a known magnet or with a U, 83 quadrupole couplings lay typically 10% from the measured ones, but small ones can be far off, and in four salts with nearly degenerate d orbitals Fe's Mössbauer splittings were mostly 1.6 to 3 times too large."}, "notes": ["The gradients are for atoms at rest. Vzz is the tensor's principal value of largest size. A coupling is the size of eQVzz/h, for the isotope's tabulated quadrupole moment Q (Stone, IAEA, INDC(NDS)-0833, 2021). A site's number counts its element's sites in the structure's order.", "The gradients are those of the magnetic state, whose order, uneven filling of the orbitals or slight distortion can give a site a gradient or an asymmetry that the structure's symmetry forbids. Where it makes a site's atoms differ, the largest is given. An NQR line leaves out the hyperfine field of that order, which would split it.", "The remaining notes are on the crystal's structure and ground state.", "r²SCAN puts the magnetic metals Cr, Fe and Co too low in energy beside many of their compounds, so one that has been made can seem unstable, most of all where that element is among its competing phases.", "r²SCAN can give a metal moments that are too large, or that the real one lacks, and can choose the wrong order."], "caution": "Some of these results are doubtful; see the notes after them.", "structure": {"cell": {"a": 11.01, "b": 3.666, "c": 8.132, "beta": 117.01}, "sites": [["Co", "4i", 0.3315, 0, 0.0003], ["Ni", "2a", 0, 0, 0], ["Ni", "4i", 0.0842, 0, 0.7539], ["Ni", "4i", 0.1658, 0, 0.499], ["Rh", "2d", 0, 0.5, 0.5], ["Rh", "4i", 0.2489, 0, 0.2415], ["Rh", "4i", 0.4201, 0, 0.7556]], "relaxed_in": "r²SCAN", "starting_structure": "a calculated one from the Alexandria database"}, "values": {"sites": {"Co": {"Vzz_1e21_V_per_m2": 1.92, "asymmetry": 0.65, "Vzz_axis": "along its bonds to Ni and Rh", "isotope": "59Co", "quadrupole_coupling_size_MHz": 19.5, "highest_NQR_line_MHz": 3.99}, "Ni1": {"Vzz_1e21_V_per_m2": 2.11, "asymmetry": 0.07, "isotope": "61Ni", "quadrupole_coupling_size_MHz": 8.28, "highest_NQR_line_MHz": 4.14}, "Ni2": {"Vzz_1e21_V_per_m2": -2.17, "asymmetry": 0.62, "isotope": "61Ni", "quadrupole_coupling_size_MHz": 8.49, "highest_NQR_line_MHz": 4.5}, "Ni3": {"Vzz_1e21_V_per_m2": 1.18, "asymmetry": 0.63, "isotope": "61Ni", "quadrupole_coupling_size_MHz": 4.61, "highest_NQR_line_MHz": 2.45}, "Rh1": {"Vzz_1e21_V_per_m2": 1.94, "asymmetry": 0.56}, "Rh2": {"Vzz_1e21_V_per_m2": 1.32, "asymmetry": 0.07}, "Rh3": {"Vzz_1e21_V_per_m2": 0.67, "asymmetry": 0.27}}}, "ground_state": {"method": "r²SCAN", "program": "our DFT code", "energy_above_hull_meV_per_atom": 28, "magnetic_order": "ferromagnetic"}, "notes_on_the_results": {"notes": ["By Löwdin's projections, Co's d orbitals hold 7.63 electrons, and dxy + dx²−y² − (dxz + dyz)/2 − dz² is +0.07, with z along the axis of Vzz. These counts move charge from anions to cations, so they compare only between sites with like neighbours, and to about 0.03 electron. A positive imbalance makes Vzz more positive, but uneven p orbitals, which aren't counted, often outweigh it.", "The gradient at Ni1, Ni2 and Ni3 is less sure than the known error says. In our repeats of gradients over 0.3 × 10²¹ V/m² that passed our other checks, our DFT code's and VASP's sizes differed by over a quarter at 17 of 48 sites of Ni and 12 of 44 of Ir, against 4% of all others.", "At Ni1, Ni2, Ni3, Rh1, Rh2 and Rh3, a coarser mesh of k-points may change the gradient by up to a quarter, or by 0.04 × 10²¹ V/m² where it is small.", "The remaining notes are on the crystal's structure and ground state.", "The ground state leaves out spin–orbit coupling, which is strong on Rh, and can change or remove the moments, and with them the order and any gap."]}, "run_times": {"this_property": ["Our DFT code, r²SCAN single point with electric field gradients, 2 runs (12 atoms, spin-polarised): 2.1 min (735 k-points) and 4.2 min (1,344 k-points) on 16 vCPUs (Intel Xeon).", "Our DFT code, r²SCAN single point (12 atoms, 735 k-points, spin-polarised): 54 s on 16 vCPUs (AMD EPYC).", "Together these used 1.9 vCPU-hours."]}}